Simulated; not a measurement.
{"formula": "Rb3AgF4", "space_group": "Pmn2_1", "property": "spin–orbit splittings at the band edges", "method": {"name": "r²SCAN with spin–orbit coupling", "program": "dft", "known_error": "In our tests on 11 semiconductors with no atom heavier than tellurium, r²SCAN's split-off energies were typically 5% under the measured ones (in Carrier and Wei, arXiv:cond-mat/0403409), while its gaps are usually too narrow, and its spin splittings have had only one test against measurement (Sakano et al., arXiv:1205.3005)."}, "notes": ["The bands, and so the gap, were made self-consistent with spin–orbit coupling, with no atom moved.", "Coordinates of k are in the reciprocal axes of the conventional cell.", "The remaining notes are on the crystal's structure and ground state.", "r²SCAN puts Cu's and Ag's filled d levels too high, so such a compound's gap is typically 1 to 2 eV too narrow, and can close."], "structure": {"cell": {"a": 10.741, "b": 5.538, "c": 5.537}, "sites": [["Rb", "2a", 0, 0.2482, 0], ["Rb", "4b", 0.25, 0.2506, 0.4984], ["Ag", "2a", 0, 0.7304, 0.48], ["F", "2a", 0, 0.2832, 0.5021], ["F", "2a", 0, 0.7497, 0.0323], ["F", "4b", 0.2175, 0.753, 0.501]], "relaxed_in": "r²SCAN", "starting_structure": "a calculated one from the Alexandria database"}, "values": {"r²SCAN_gap_without_the_coupling_eV": 2.88, "r²SCAN_gap_with_the_coupling_eV": 2.84, "valence_top_at": "zone-boundary point k = (0.5, 0.5, 0.5)", "conduction_bottom_at": "Γ", "valence_spin_splitting_meV": 0, "conduction_spin_splitting_meV": 0, "conduction_spin_splitting_coefficient_α_eV_Å": "under 0.05"}, "ground_state": {"method": "r²SCAN", "program": "dft", "energy_above_hull_meV_per_atom": 38, "magnetic_order": "none"}, "notes_on_the_results": {"notes": ["Without the coupling, neither edge is a threefold level that lies clear of the other bands, so no split-off energy is given.", "Spins at the valence edge: the band's two branches lie within 1 meV of each other. At the zone-boundary point k = (0.5, 0.5, 0.5) the level is fourfold, or nearly, so no one linear coefficient describes it.", "Spins at the conduction edge: the band's two branches lie within 1 meV of each other. Near Γ they have no splitting that is linear in k, or one with a coefficient under 0.05 eV Å."]}, "run_times": {"this_property": ["r²SCAN+SOC single point with band energies (16 atoms, 36 k-points, with a search for the band edges over many further k-points): 39 s on 16 vCPUs (AMD EPYC)."]}}